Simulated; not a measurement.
{"material": "IrTe₂ on c-BN(110)", "family": "contacts to nitride semiconductors", "design": {"semiconductor": "c-BN", "face": "(110)", "contact": "IrTe2"}, "name": "IrTe₂ on c-BN(110)", "semiconductor": "c-BN", "semiconductor_face": "(110)", "contact": "IrTe2", "contact_structure": "relaxed from COD 9009106", "contact_space_group": "P-3m1", "spin": "none, so any magnetic order is left out", "terminating_element": null, "segregated_element": null, "method": "Periodic cells of alternating semiconductor and contact, each with two interfaces and its own orientation of the contact, which takes the strain. The learned potential PET-MAD chose each cell's endings and arrangement. Our DFT code then relaxed all but the semiconductor's middle in r²SCAN (PAW, 480 eV). A barrier joins r²SCAN's Fermi level to the bulk's HSE06 band edges through the electrostatic potential in that middle, with spin–orbit coupling in the valence edge. It and the interface energy are means of the cell's two interfaces. The interface energy is against the bulk semiconductor and the strained contact, whose strain energy is the learned potential's, at the chemical potentials given, which are in the middle of any range that is left free, and against the pure element for any added atoms. That with no reservoir has each cell at the potentials that favour it least, of those that the two crystals allow. A relaxation has settled once its forces are under 0.12 eV/Å and the next step promises under 0.03 eV, or once they are under 0.35 eV/Å and two steps have gained under 0.03 eV.", "check_against_measurements": {"summary": "This method failed its comparison with measurements on such contacts. Against published electron barriers of 13 contacts on GaN and AlN, it was 1.16 eV off (root mean square), though studies of n-type and p-type layers differ by more than that among themselves. Within one study, the difference between two contacts was 1.00 eV off, which is worse than the 0.42 eV of predicting none. AlGaN₂, BN, most compounds and interface energies are unchecked. That comparison came before the search was made to favour stoichiometric faces, and a rerun of most of its cases was still worse than predicting none. The calculated gaps of GaN and AlN are 3.15 and 5.61 eV, against a measured 3.43 (Liu et al., MRS Proceedings) and 6.02 (Physical Review B 82, 075208, 2010). So these values are this method's, and aren't known to be a real contact's.", "properties": {}}, "notes": ["with one cell, the barrier is that of the arrangement found, and another search could give a different one", "every interface is clean and at 0 K; the search lets the outer 3 to 4 Å of each crystal mix, which for a reactive metal can take up most or all of the contact, as that may be only 11 Å thick", "the search is short and can miss the lowest arrangement, and the barriers have no image lowering or band bending", "the k-mesh is shifted to leave out the zone's centre, so states at a band's very edge aren't sampled; a negative barrier means that the Fermi level lies in the band, and its size is rough", "VASP supplied the band edges' small steps from the k-mesh to the true extrema, and the spin–orbit shift", "in choosing the cells, any more or less N than a stoichiometric face has was priced at whichever end of the semiconductor's range of chemical potentials favours it least"], "electron_barrier_eV": 2.99, "hole_barrier_eV": 2.79, "hse06_band_gap_eV": 5.78, "interface_energy_J_per_m2": 3.11, "interface_energy_with_no_reservoir_J_per_m2": 3.11, "values_are": "means over the cells", "cells_without_a_result": 0, "barrier_standard_error_eV": 0.27, "barrier_standard_error_is": "from the 0.27 eV by which such a contact's cells usually scatter", "chemical_potentials_against_the_elements_eV": {"B": -1.32, "N": -1.32, "Ir": -0.46, "Te": -0.23}, "cells": [{"contact_face": "(0001)", "contact_strains_percent": [5.4, -3.2], "area_angstrom2": 55.4, "formula": "B96Ir12N96Te24", "electron_barrier_eV": 2.99, "hole_barrier_eV": 2.79, "interface_energy_J_per_m2": 3.11, "k_mesh": [4, 4, 1], "largest_force_eV_per_angstrom": 0.208, "relaxation_settled": true, "thickest_mixed_layer_angstrom": 0.0, "contact_atoms": 36, "contact_atoms_over_3.6_angstrom_from_the_semiconductors": 30, "structure_from_the_learned_potential": {"lattice_angstrom": [[0.0, 7.227, 0.0], [-7.665, 0.0, 0.0], [2.158, 0.437, 38.323]], "species": ["Te", "Te", "Te", "Te", "Ir", "Ir", "Ir", "Ir", "Te", "Te", "Te", "Te", "N", "N", "N", "N", "N", "N", "B", "B", "B", "B", "B", "B", "B", "B", "B", "B", "B", "N", "N", "N", "N", "N", "N", "B", "N", "N", "N", "N", "N", "N", "B", "B", "B", "B", "B", "B", "B", "B", "B", "B", "B", "N", "B", "N", "N", "N", "N", "N", "N", "B", "B", "N", "B", "B", "B", "N", "B", "N", "N", "N", "N", "N", "N", "N", "N", "N", "B", "B", "B", "B", "B", "B", "N", "N", "N", "N", "N", "N", "B", "B", "B", "B", "B", "B", "N", "N", "N", "N", "N", "N", "B", "B", "B", "B", "B", "B", "N", "N", "N", "N", "N", "N", "B", "B", "B", "B", "B", "B", "N", "N", "N", "N", "N", "N", "B", "B", "B", "B", "B", "B", "N", "N", "N", "N", "N", "N", "B", "B", "B", "B", "B", "B", "N", "N", "N", "B", "N", "N", "B", "N", "B", "B", "B", "B", "N", "N", "N", "N", "B", "B", "N", "N", "B", "B", "B", "B", "B", "B", "B", "B", "B", "B", "N", "N", "N", "N", "N", "N", "N", "N", "N", "B", "N", "N", "B", "B", "N", "B", "B", "B", "B", "B", "B", "B", "B", "B", "N", "N", "N", "N", "N", "N", "Te", "Te", "Te", "Te", "Ir", "Ir", "Ir", "Ir", "Te", "Te", "Te", "Te", "Te", "Te", "Te", "Te", "Ir", "Ir", "Ir", "Ir", "Te", "Te", "Te", "Te"], "cartesian_positions_angstrom": [[-4.103, 1.933, -15.223], [-5.99, 5.546, -15.223], [-2.197, 5.639, -15.099], [-0.234, 2.025, -15.1], [-0.166, 6.893, -13.854], [-2.264, 3.279, -13.853], [-5.905, 3.274, -13.82], [-4.189, 6.887, -13.819], [-0.256, 4.525, -12.57], [-2.173, 0.91, -12.567], [-6.015, 0.979, -12.408], [-4.082, 4.589, -12.405], [-7.663, 2.645, -9.578], [-2.542, 6.251, -9.57], [-2.552, 2.651, -9.571], [-5.102, 6.267, -9.57], [-7.652, 6.268, -9.576], [-5.101, 2.644, -9.574], [-3.827, 5.587, -9.364], [-6.383, 1.98, -9.367], [-1.276, 1.987, -9.351], [-1.261, 5.594, -9.358], [-6.378, 5.609, -9.336], [-3.826, 1.988, -9.345], [-7.657, 3.605, -8.338], [-2.549, -0.005, -8.336], [-2.548, 3.608, -8.329], [-5.108, -0.004, -8.33], [-7.659, -0.002, -8.335], [-1.273, 0.875, -8.327], [-6.384, 0.876, -8.332], [-3.829, 0.87, -8.331], [-1.27, 4.485, -8.331], [-3.83, 4.481, -8.329], [-6.381, 4.485, -8.327], [-5.106, 3.602, -8.336], [-2.546, 2.7, -7.017], [0.009, 2.705, -7.021], [-2.545, 6.314, -7.023], [0.007, 6.319, -7.02], [-5.098, 6.314, -7.018], [-5.101, 2.703, -7.018], [-6.378, 1.806, -7.001], [-3.823, 1.805, -6.999], [-1.266, 1.806, -6.995], [-1.266, 5.414, -6.995], [-6.379, 5.419, -6.995], [-3.821, 5.413, -7.002], [-2.548, 3.61, -5.741], [-7.658, -0.002, -5.74], [-2.546, -0.009, -5.739], [-5.098, -0.005, -5.738], [-7.657, 3.614, -5.742], [-3.821, 0.9, -5.751], [-5.103, 3.614, -5.743], [-1.273, 4.512, -5.744], [-6.378, 0.898, -5.751], [-6.382, 4.516, -5.747], [-1.274, 0.9, -5.748], [-3.825, 4.513, -5.75], [-7.665, 6.325, -4.467], [-1.274, 5.42, -4.462], [-3.83, 1.808, -4.464], [-2.55, 2.71, -4.469], [-3.831, 5.417, -4.465], [-6.383, 1.807, -4.466], [-1.271, 1.807, -4.463], [-2.554, 6.32, -4.465], [-6.387, 5.421, -4.462], [-5.109, 6.321, -4.465], [0.004, 2.713, -4.47], [-5.108, 2.714, -4.471], [-1.278, 4.517, -3.194], [-1.278, 0.903, -3.194], [-6.387, 4.517, -3.194], [-6.387, 0.903, -3.194], [-3.832, 4.517, -3.194], [-3.832, 0.903, -3.194], [0.0, 0.0, -3.194], [0.0, 3.613, -3.194], [-5.11, 0.0, -3.194], [-5.11, 3.613, -3.194], [-2.555, 0.0, -3.194], [-2.555, 3.613, -3.194], [0.0, 6.323, -1.916], [0.0, 2.71, -1.916], [-5.11, 6.323, -1.916], [-5.11, 2.71, -1.916], [-2.555, 6.323, -1.916], [-2.555, 2.71, -1.916], [-6.387, 1.807, -1.916], [-6.387, 5.42, -1.916], [-3.832, 1.807, -1.916], [-3.832, 5.42, -1.916], [-1.278, 1.807, -1.916], [-1.278, 5.42, -1.916], [-6.387, 0.903, -0.639], [-6.387, 4.517, -0.639], [-3.832, 0.903, -0.639], [-3.832, 4.517, -0.639], [-1.278, 0.903, -0.639], [-1.278, 4.517, -0.639], [-5.11, 3.613, -0.639], [-5.11, 7.227, -0.639], [-2.555, 3.613, -0.639], [-2.555, 7.227, -0.639], [0.0, 3.613, -0.639], [0.0, 7.227, -0.639], [-5.11, 2.71, 0.639], [-5.11, 6.323, 0.639], [-2.555, 2.71, 0.639], [-2.555, 6.323, 0.639], [-7.665, 2.71, 0.639], [-7.665, 6.323, 0.639], [-3.832, 5.42, 0.639], [-3.832, 1.807, 0.639], [-1.278, 5.42, 0.639], [-1.278, 1.807, 0.639], [-6.387, 5.42, 0.639], [-6.387, 1.807, 0.639], [-3.832, 4.517, 1.916], [-3.832, 0.903, 1.916], [-1.278, 4.517, 1.916], [-1.278, 0.903, 1.916], [-6.387, 4.517, 1.916], [-6.387, 0.903, 1.916], [-2.555, 0.0, 1.916], [-2.555, 3.613, 1.916], [0.0, 0.0, 1.916], [0.0, 3.613, 1.916], [-5.11, 0.0, 1.916], [-5.11, 3.613, 1.916], [-2.555, 6.323, 3.194], [-2.555, 2.71, 3.194], [0.0, 6.323, 3.194], [0.0, 2.71, 3.194], [-5.11, 6.323, 3.194], [-5.11, 2.71, 3.194], [-1.278, 1.807, 3.194], [-1.278, 5.42, 3.194], [-6.387, 1.807, 3.194], [-6.387, 5.42, 3.194], [-3.832, 1.807, 3.194], [-3.832, 5.42, 3.194], [-6.396, 4.521, 4.468], [-1.285, 0.899, 4.462], [-3.834, 4.516, 4.466], [-2.561, -0.0, 4.462], [-1.285, 4.522, 4.469], [-3.839, 0.902, 4.465], [-5.115, 3.619, 4.464], [-6.395, 0.898, 4.461], [-2.556, 3.615, 4.46], [-7.672, 3.617, 4.463], [-0.007, -0.001, 4.461], [-5.115, 0.001, 4.461], [-2.571, 6.322, 5.746], [-5.115, 2.704, 5.748], [-2.565, 2.705, 5.739], [-5.122, 6.32, 5.741], [-1.29, 1.798, 5.734], [-6.402, 5.423, 5.74], [-0.015, 2.703, 5.744], [-0.014, 6.326, 5.747], [-3.837, 1.798, 5.739], [-3.846, 5.419, 5.736], [-1.29, 5.425, 5.739], [-6.397, 1.802, 5.732], [-2.564, 0.002, 6.992], [-5.12, -0.005, 6.992], [-2.569, 3.608, 6.994], [-7.679, -0.001, 7.001], [-0.015, 3.615, 6.992], [-5.126, 3.612, 7.001], [-1.289, 0.901, 7.018], [-3.845, 0.896, 7.021], [-6.402, 4.517, 7.021], [-1.295, 4.517, 7.018], [-3.847, 4.514, 7.019], [-6.399, 0.895, 7.014], [-0.017, 6.297, 8.326], [-2.565, 2.679, 8.326], [-5.125, 6.296, 8.33], [-6.404, 5.422, 8.337], [-2.572, 6.302, 8.328], [-5.122, 2.677, 8.325], [-3.843, 1.806, 8.333], [-1.295, 5.423, 8.332], [-7.674, 2.682, 8.327], [-1.286, 1.803, 8.336], [-3.847, 5.418, 8.339], [-6.399, 1.802, 8.331], [-7.675, 3.796, 9.343], [-5.122, 0.187, 9.344], [-2.568, 0.188, 9.348], [-2.565, 3.782, 9.364], [-5.121, 3.777, 9.364], [-0.013, 0.156, 9.383], [-1.286, 4.458, 9.565], [-6.398, 4.454, 9.568], [-6.4, 0.84, 9.561], [-3.846, 0.847, 9.57], [-3.845, 4.45, 9.57], [-1.29, 0.839, 9.566], [-0.012, 6.215, 12.278], [-1.949, 2.629, 12.368], [-5.745, 2.645, 12.401], [-3.844, 6.261, 12.486], [-0.034, 3.933, 13.676], [-1.823, 0.313, 13.717], [-5.869, 0.311, 13.719], [-3.828, 3.925, 13.769], [-3.845, 1.561, 14.984], [-5.797, 5.217, 15.04], [-1.901, 5.236, 15.067], [-0.018, 1.682, 15.101], [-0.013, 6.124, 17.762], [-5.754, 2.52, 17.761], [-3.844, 6.144, 17.753], [-1.937, 2.522, 17.758], [-1.929, 0.207, 19.1], [-0.014, 3.805, 19.098], [-5.763, 0.198, 19.098], [-3.847, 3.828, 19.099], [-0.009, 1.489, 20.446], [-5.77, 5.105, 20.441], [-3.851, 1.503, 20.434], [-1.923, 5.113, 20.439]]}, "structure_relaxed_in_r2scan": {"lattice_angstrom": [[0.0, 7.227, 0.0], [-7.665, 0.0, 0.0], [2.165, 0.638, 38.777]], "species": ["Te", "Te", "Te", "Te", "Ir", "Ir", "Ir", "Ir", "Te", "Te", "Te", "Te", "N", "N", "N", "N", "N", "N", "B", "B", "B", "B", "B", "B", "B", "B", "B", "B", "B", "N", "N", "N", "N", "N", "N", "B", "N", "N", "N", "N", "N", "N", "B", "B", "B", "B", "B", "B", "B", "B", "B", "B", "B", "N", "B", "N", "N", "N", "N", "N", "N", "B", "B", "N", "B", "B", "B", "N", "B", "N", "N", "N", "N", "N", "N", "N", "N", "N", "B", "B", "B", "B", "B", "B", "N", "N", "N", "N", "N", "N", "B", "B", "B", "B", "B", "B", "N", "N", "N", "N", "N", "N", "B", "B", "B", "B", "B", "B", "N", "N", "N", "N", "N", "N", "B", "B", "B", "B", "B", "B", "N", "N", "N", "N", "N", "N", "B", "B", "B", "B", "B", "B", "N", "N", "N", "N", "N", "N", "B", "B", "B", "B", "B", "B", "N", "N", "N", "B", "N", "N", "B", "N", "B", "B", "B", "B", "N", "N", "N", "N", "B", "B", "N", "N", "B", "B", "B", "B", "B", "B", "B", "B", "B", "B", "N", "N", "N", "N", "N", "N", "N", "N", "N", "B", "N", "N", "B", "B", "N", "B", "B", "B", "B", "B", "B", "B", "B", "B", "N", "N", "N", "N", "N", "N", "Te", "Te", "Te", "Te", "Ir", "Ir", "Ir", "Ir", "Te", "Te", "Te", "Te", "Te", "Te", "Te", "Te", "Ir", "Ir", "Ir", "Ir", "Te", "Te", "Te", "Te"], "cartesian_positions_angstrom": [[-4.102, 1.942, -15.36], [-5.997, 5.56, -15.359], [-2.186, 5.597, -15.347], [-0.252, 1.986, -15.348], [-0.242, 6.877, -14.033], [-2.199, 3.26, -14.028], [-5.987, 3.246, -14.012], [-4.109, 6.856, -14.007], [-0.266, 4.527, -12.744], [-2.168, 0.912, -12.738], [-6.018, 0.921, -12.672], [-4.086, 4.533, -12.668], [-7.667, 2.646, -9.568], [-2.558, 6.263, -9.57], [-2.558, 2.658, -9.561], [-5.114, 6.265, -9.564], [-7.668, 6.272, -9.56], [-5.109, 2.655, -9.562], [-3.836, 5.589, -9.382], [-6.386, 1.978, -9.38], [-1.282, 1.985, -9.367], [-1.279, 5.6, -9.364], [-6.391, 5.604, -9.358], [-3.833, 1.99, -9.355], [-7.667, 3.62, -8.354], [-2.555, 0.007, -8.354], [-2.557, 3.623, -8.348], [-5.114, 0.007, -8.351], [-7.665, 0.011, -8.348], [-1.279, 0.886, -8.331], [-6.388, 0.888, -8.332], [-3.834, 0.882, -8.331], [-1.279, 4.499, -8.332], [-3.834, 4.5, -8.332], [-6.391, 4.5, -8.33], [-5.112, 3.624, -8.351], [-2.557, 2.712, -7.011], [-0.002, 2.713, -7.017], [-2.557, 6.325, -7.018], [-0.002, 6.326, -7.012], [-5.109, 6.326, -7.014], [-5.11, 2.713, -7.016], [-6.388, 1.814, -7.012], [-3.834, 1.812, -7.009], [-1.28, 1.813, -7.009], [-1.279, 5.426, -7.01], [-6.388, 5.429, -7.008], [-3.834, 5.424, -7.012], [-2.556, 3.612, -5.743], [-7.666, 0.004, -5.747], [-2.555, -0.001, -5.749], [-5.112, 0.002, -5.746], [-7.665, 3.614, -5.747], [-3.833, 0.902, -5.749], [-5.11, 3.614, -5.747], [-1.279, 4.516, -5.75], [-6.389, 0.906, -5.749], [-6.387, 4.518, -5.748], [-1.28, 0.905, -5.747], [-3.833, 4.518, -5.747], [-7.666, 6.325, -4.469], [-1.276, 5.419, -4.47], [-3.836, 1.806, -4.469], [-2.558, 2.706, -4.465], [-3.832, 5.422, -4.468], [-6.386, 1.807, -4.468], [-1.277, 1.809, -4.467], [-2.553, 6.323, -4.469], [-6.389, 5.421, -4.468], [-5.111, 6.323, -4.468], [0.002, 2.71, -4.468], [-5.111, 2.711, -4.468], [-1.278, 4.517, -3.194], [-1.278, 0.903, -3.194], [-6.387, 4.517, -3.194], [-6.387, 0.903, -3.194], [-3.832, 4.517, -3.194], [-3.832, 0.903, -3.194], [0.0, 0.0, -3.194], [0.0, 3.613, -3.194], [-5.11, 0.0, -3.194], [-5.11, 3.613, -3.194], [-2.555, 0.0, -3.194], [-2.555, 3.613, -3.194], [0.0, 6.323, -1.916], [0.0, 2.71, -1.916], [-5.11, 6.323, -1.916], [-5.11, 2.71, -1.916], [-2.555, 6.323, -1.916], [-2.555, 2.71, -1.916], [-6.387, 1.807, -1.916], [-6.387, 5.42, -1.916], [-3.832, 1.807, -1.916], [-3.832, 5.42, -1.916], [-1.278, 1.807, -1.916], [-1.278, 5.42, -1.916], [-6.387, 0.903, -0.639], [-6.387, 4.517, -0.639], [-3.832, 0.903, -0.639], [-3.832, 4.517, -0.639], [-1.278, 0.903, -0.639], [-1.278, 4.517, -0.639], [-5.11, 3.613, -0.639], [-5.11, 7.227, -0.639], [-2.555, 3.613, -0.639], [-2.555, 7.227, -0.639], [0.0, 3.613, -0.639], [0.0, 7.227, -0.639], [-5.11, 2.71, 0.639], [-5.11, 6.323, 0.639], [-2.555, 2.71, 0.639], [-2.555, 6.323, 0.639], [-7.665, 2.71, 0.639], [-7.665, 6.323, 0.639], [-3.832, 5.42, 0.639], [-3.832, 1.807, 0.639], [-1.278, 5.42, 0.639], [-1.278, 1.807, 0.639], [-6.387, 5.42, 0.639], [-6.387, 1.807, 0.639], [-3.832, 4.517, 1.916], [-3.832, 0.903, 1.916], [-1.278, 4.517, 1.916], [-1.278, 0.903, 1.916], [-6.387, 4.517, 1.916], [-6.387, 0.903, 1.916], [-2.555, 0.0, 1.916], [-2.555, 3.613, 1.916], [0.0, 0.0, 1.916], [0.0, 3.613, 1.916], [-5.11, 0.0, 1.916], [-5.11, 3.613, 1.916], [-2.555, 6.323, 3.194], [-2.555, 2.71, 3.194], [0.0, 6.323, 3.194], [0.0, 2.71, 3.194], [-5.11, 6.323, 3.194], [-5.11, 2.71, 3.194], [-1.278, 1.807, 3.194], [-1.278, 5.42, 3.194], [-6.387, 1.807, 3.194], [-6.387, 5.42, 3.194], [-3.832, 1.807, 3.194], [-3.832, 5.42, 3.194], [-6.388, 4.517, 4.468], [-1.276, 0.903, 4.469], [-3.832, 4.515, 4.468], [-2.553, -0.0, 4.469], [-1.275, 4.518, 4.468], [-3.83, 0.903, 4.468], [-5.111, 3.615, 4.468], [-6.385, 0.902, 4.468], [-2.552, 3.615, 4.468], [-7.664, 3.613, 4.468], [0.002, 0.001, 4.469], [-5.107, -0.0, 4.469], [-2.553, 6.324, 5.75], [-5.107, 2.712, 5.748], [-2.554, 2.712, 5.748], [-5.108, 6.323, 5.749], [-1.276, 1.809, 5.747], [-6.385, 5.419, 5.748], [0.003, 2.71, 5.748], [0.004, 6.325, 5.75], [-3.831, 1.808, 5.746], [-3.83, 5.42, 5.746], [-1.274, 5.422, 5.748], [-6.384, 1.808, 5.745], [-2.553, 0.009, 7.009], [-5.105, 0.007, 7.009], [-2.552, 3.622, 7.011], [-7.661, 0.01, 7.013], [0.002, 3.62, 7.007], [-5.107, 3.621, 7.011], [-1.275, 0.908, 7.016], [-3.829, 0.91, 7.015], [-6.385, 4.519, 7.016], [-1.274, 4.521, 7.015], [-3.83, 4.521, 7.018], [-6.382, 0.908, 7.014], [0.004, 6.309, 8.328], [-2.548, 2.693, 8.328], [-5.104, 6.306, 8.331], [-6.385, 5.432, 8.348], [-2.552, 6.306, 8.331], [-5.11, 2.693, 8.328], [-3.829, 1.821, 8.349], [-1.272, 5.431, 8.349], [-7.659, 2.693, 8.33], [-1.272, 1.814, 8.352], [-3.828, 5.426, 8.354], [-6.384, 1.812, 8.352], [-7.663, 3.801, 9.354], [-5.104, 0.183, 9.361], [-2.553, 0.183, 9.36], [-2.55, 3.785, 9.376], [-5.109, 3.786, 9.375], [0.004, 0.167, 9.388], [-1.274, 4.466, 9.559], [-6.386, 4.465, 9.558], [-6.381, 0.844, 9.564], [-3.829, 0.855, 9.561], [-3.83, 4.453, 9.566], [-1.276, 0.845, 9.563], [-0.01, 6.261, 12.483], [-1.947, 2.638, 12.534], [-5.739, 2.635, 12.539], [-3.843, 6.242, 12.596], [-0.013, 3.929, 13.808], [-1.904, 0.308, 13.832], [-5.782, 0.302, 13.839], [-3.84, 3.907, 13.868], [-3.842, 1.582, 15.185], [-5.781, 5.22, 15.181], [-1.905, 5.224, 15.18], [-0.012, 1.635, 15.18], [-0.008, 6.142, 17.966], [-5.757, 2.53, 17.968], [-3.844, 6.146, 17.968], [-1.926, 2.531, 17.967], [-1.928, 0.204, 19.29], [-0.009, 3.817, 19.291], [-5.757, 0.201, 19.293], [-3.842, 3.815, 19.29], [-0.009, 1.48, 20.614], [-5.756, 5.092, 20.617], [-3.843, 1.482, 20.618], [-1.927, 5.097, 20.615]]}}], "run_times": ["structure search with the learned potential PET-MAD (228 atoms): 956 s on 16 vCPUs (AMD EPYC).", "r²SCAN relaxation in our DFT code (228 atoms): 611 s on 16 vCPUs (Intel Xeon).", "r²SCAN single point in our DFT code (228 atoms): 1,053 s on 16 vCPUs (Intel Xeon)."]}